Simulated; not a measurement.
{"formula": "Hf3Fe2Ag", "space_group": "P4/mmm", "property": "Bader charges", "method": {"name": "r²SCAN, with Bader's analysis of the density", "program": "our DFT code", "known_error": "In our tests on over 100 crystals, our DFT code's and VASP's mean charges of an element differed by 0.01 e in the median, and by about 0.3 e at most, in perchlorates, where our DFT code's match a calculation with all the electrons."}, "notes": ["A Bader charge is not an oxidation state: in a salt it's usually smaller, and in an alloy it also counts how the atoms share the space.", "Our own script averages the atoms' charges, and gives any maximum of the density on a bond between two like atoms of a non-metal or metalloid to those atoms.", "Electrons between the atoms, as in an electride, count as an atom's unless the density has a maximum there.", "The values leave out spin–orbit coupling.", "The remaining notes are on the crystal's structure and ground state.", "r²SCAN puts the magnetic metals Cr, Fe and Co too low in energy beside many of their compounds, so one that has been made can seem unstable, most of all where that element is among its competing phases.", "r²SCAN can give a metal moments that are too large, or that the real one lacks, and can choose the wrong order."], "values": {"mean_charges_e": {"Hf": 1.26, "Fe": -1.34, "Ag": -1.08}, "mean_basin_volumes_Å3": {"Hf": 14.9, "Fe": 17.6, "Ag": 22.5}}, "structure": {"cell": {"a": 3.17, "c": 10.198}, "sites": [["Hf", "1a", 0, 0, 0], ["Hf", "2g", 0, 0, 0.3038], ["Fe", "2h", 0.5, 0.5, 0.16], ["Ag", "1d", 0.5, 0.5, 0.5]], "relaxed_in": "r²SCAN", "starting_structure": "a calculated one from the Alexandria database"}, "ground_state": {"method": "r²SCAN", "program": "our DFT code", "energy_above_hull_meV_per_atom": 89, "magnetic_order": "antiferromagnetic"}, "run_times": {"this_property": ["Our DFT code, r²SCAN single point with Bader charges (12 atoms, 484 k-points, spin-polarised): 33 s on 16 vCPUs (AMD EPYC)."]}}